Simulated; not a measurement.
{"formula": "K3NaU2Se6", "space_group": "C2/m", "property": "magnetic ground state among collinear orders", "method": {"name": "r²SCAN+rVV10", "program": "dft", "known_error": "On compounds of Ce, Yb and the actinides in our tests, it told rightly whether a magnet has a net moment or is an antiferromagnet in 29 of 41, and gave moments to 30 of 43 that have no magnetic order. Its competing phases and elements may have used any of our builds. Put on one zero, their energies agreed within 0.13 meV per atom in nine of ten, but about one magnetic run in fifty ended in another state."}, "notes": ["The moments are spins alone, and a site's is that within a sphere whose radius is about 0.4 of its atom's shortest bond.", "A label such as Se1 counts that element's sites, in the structure's order.", "The values with spin–orbit coupling rest on a further run, with no atom moved and the spins started along c. All the others leave it out. A small change in an actinide's spin doesn't show that the coupling matters little.", "The polarisation is averaged over about 0.1 eV.", "A partly filled 5f shell has several states in r²SCAN, and a calculation can end in one that is up to 0.1 eV per atom above the lowest, with another gap and another ranking of the magnetic orders.", "The moments on uranium are the spins alone, without the orbital moment, which opposes the spin and is usually as large or larger. The real moments on uranium, and their order, may be quite different, or they may vanish.", "The ground state's two gaps alone don't show whether spin–orbit coupling has inverted the bands.", "r²SCAN+rVV10 can give a metal moments that are too large, or that the real one lacks, and can choose the wrong order."], "caution": "Some of these results are doubtful; see the notes after them.", "structure": {"cell": {"a": 7.356, "b": 12.734, "c": 7.904, "beta": 108}, "sites": [["K", "2a", 0, 0, 0], ["K", "4g", 0, 0.3421, 0], ["Na", "2d", 0, 0.5, 0.5], ["U", "4h", 0, 0.1675, 0.5], ["Se", "4i", 0.215, 0, 0.7063], ["Se", "8j", 0.2481, 0.3223, 0.7102]], "relaxed_in": "r²SCAN+rVV10", "starting_structure": "a calculated one from the Alexandria database"}, "values": {"magnetic_order": "ferromagnetic", "kind_of_order_is_decided_in_this_method": true, "net_moment_μB_per_formula_unit": 4.0, "magnetisation_T": 0.13, "site_moments_μB": {"U": 2.05, "Se1": -0.08, "Se2": -0.08}, "spin_polarisation_at_fermi_level_percent": 100, "whole_band_gap_of_the_insulating_spin_eV": 2.94, "with_spin_orbit": {"sizes_of_spin_moments_μB": {"U": 1.9}, "net_spin_moment_μB_per_formula_unit": 3.77}, "without_it_on_the_same_k_points": {"sizes_of_spin_moments_μB": {"U": 2.05}, "net_spin_moment_μB_per_formula_unit": 4.0}, "list_of_orders": [{"order": "parallel spins", "energy_meV_per_magnetic_atom": 0}, {"order": "spins opposed in half of the U–U pairs at 4.24 Å, none at 4.27 Å and half at 7.90 Å", "energy_meV_per_magnetic_atom": 19.9}, {"order": "spins opposed in 1/4 of the U–U pairs at 4.24 Å, half at 4.27 Å and 1/4 at 7.90 Å", "energy_meV_per_magnetic_atom": 22}, {"order": "spins opposed in none of the U–U pairs at 4.24 Å, all at 4.27 Å and none at 7.90 Å", "energy_meV_per_magnetic_atom": 22}, {"order": "spins opposed in all of the U–U pairs at 4.24 Å, none at 4.27 Å and all at 7.90 Å", "energy_meV_per_magnetic_atom": 40}]}, "ground_state": {"method": "r²SCAN+rVV10", "program": "dft", "energy_above_hull_meV_per_atom": 0}, "notes_on_the_results": {"notes": ["By their coarse meshes of k-points, the list's energies can be several meV off.", "This is the lowest state found from 12 collinear starts. The list's distances and energies, per U, are from rougher runs with fewer k-points, on the structure relaxed from parallel spins. With the two compared states relaxed and with the full k-points, the best other state lies 19.5 meV per U higher. The gap depends on the magnetic order: on the k-points of the final runs in r²SCAN+rVV10, an order with opposed spins at +19.5 meV per U has a gap of about 0.4 eV, where the given order has none. The list leaves out further states, from +22 up.", "It is a half-metal, with its gap in the minority spin. r²SCAN puts the filled 5f levels of uranium too high and the empty ones too low, which can close a gap, and then makes its magnetic order and spin polarisation unreliable.", "The ground state's bands, in r²SCAN+rVV10, touch or overlap only slightly, and that functional can close a real gap."]}}